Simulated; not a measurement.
{"formula": "CaCdSnF6", "space_group": "P312", "property": "relaxed structure and formation energy", "method": {"name": "r²SCAN", "program": "dft", "known_error": "On oxides and halides in our tests, it missed measured formation enthalpies by 0.07 eV per atom and volumes by 1% on average. Its competing phases and elements may have used any of our builds. Put on one zero, their energies agreed within 0.13 meV per atom in nine of ten, but about one magnetic run in fifty ended in another state."}, "notes": ["A learned potential took the relaxation's first steps, and DFT finished it. No distortion of lower symmetry was looked for, except any that an order of spins or orbitals brings, so the crystal may be unstable against one.", "The values with spin–orbit coupling rest on a further run, with no atom moved. All the others leave it out.", "The hull is built from a list of measured and predicted phases of these elements, in the same method. Most of those were relaxed by a learned potential and then loosely by DFT, which in a few left the potential's cell as it was.", "Through its 6 F, Ca shares edges with 3 Cd, and corners with 6 Sn. Through its 6 F, Cd shares edges with 3 Ca, and corners with 6 Sn. Through its 6 F, Sn shares corners with 6 Ca and 6 Cd.", "The formation energy is relative to fcc Ca, hcp Cd, grey Sn and F₂ molecules.", "Our list of phases has no other structure of this formula, so none was compared.", "The gap of a halide in r²SCAN is typically 25 to 35% too narrow, by our tests."], "values": {"formation_energy_eV_per_atom": -2.925, "energy_above_hull_meV_per_atom": 127, "cohesive_energy_eV_per_atom": 4.22, "band_gap_eV": 3.51, "gap_is_direct": false, "least_direct_gap_eV": 3.66, "density_g_per_cm3": 4.36, "volume_Å3_per_atom": 16.3, "magnetic_order": "none", "formation_energy_with_spin_orbit_eV_per_atom": -2.92, "band_gap_with_spin_orbit_eV": 3.49, "least_direct_gap_with_spin_orbit_eV": 3.64, "dimensions_of_bonding": 3, "is_polar": false, "nearest_neighbours_Å": {"Cd–F": 2.24, "Ca–F": 2.26, "Sn–F": 2.41}, "neighbours": {"Ca": "6 F at 2.26 Å [CaF₆ octahedron, angles 80 to 97°]", "Cd": "6 F at 2.24 Å [CdF₆ octahedron, angles 81 to 97°]", "Sn": "6 F at 2.41 Å [SnF₆ octahedron, angles 85 to 95°]", "F": "1 Cd at 2.24 Å, 1 Ca at 2.26 Å and 1 Sn at 2.41 Å"}, "shortest_distances_of_other_pairs_Å": {"Ca–Cd": 3.43}, "lowest_mixture_of_other_formulas": [{"formula": "CaSn2F6", "space_group": "P-1", "share_of_atoms": 0.5, "formation_energy_eV_per_atom": -3.026, "structure_is_from": "the Materials Project"}, {"formula": "CdF2", "space_group": "Fm-3m", "share_of_atoms": 0.333, "formation_energy_eV_per_atom": -2.495, "structure_is_from": "the Materials Project"}, {"formula": "CaF2", "space_group": "Fm-3m", "share_of_atoms": 0.167, "formation_energy_eV_per_atom": -4.245, "structure_is_from": "the Materials Project"}], "energy_above_that_mixture_meV_per_atom": 127}, "structure": {"cell": {"a": 5.939, "c": 4.804}, "sites": [["Ca", "1a", 0, 0, 0], ["Cd", "1c", "1/3", "2/3", 0], ["Sn", "1f", "2/3", "1/3", 0.5], ["F", "6l", 0.0115, 0.3353, 0.2343]], "relaxed_in": "r²SCAN", "before_relaxation": {"source": "a calculated one from the Alexandria database", "space_group": "P312", "cell": {"a": 5.983, "c": 4.958}, "sites": [["Ca", "1a", 0, 0, 0], ["Cd", "1c", "1/3", "2/3", 0], ["Sn", "1f", "2/3", "1/3", 0.5], ["F", "6l", 0.0087, 0.3338, 0.2326]]}}, "notes_on_the_results": {"notes": ["No moments survive from a start with parallel spins.", "The band gap is indirect, from a point near k = (0.65, −0.32, 0.25) to A. The least direct gap lies at A. Here k is in the reciprocal axes of the conventional cell."]}, "run_times": {"relaxation_and_ground_state": ["The learned potential PET-MAD, first guess at the structure, which DFT may not use (9 atoms): 13 s on 4 vCPUs (AMD EPYC).", "r²SCAN single point, 3 runs (9 atoms): from 9 s (4×4×4 k-mesh) to 14 s (324 k-points) on 4 vCPUs (Intel Xeon), summing to 35 s.", "r²SCAN relaxation (9 atoms, 80 k-points, 4 steps): 16 s on 4 vCPUs (Intel Xeon).", "r²SCAN single point with band energies, 3 runs (9 atoms, 80 k-points): from 11 s (bands at 21 k-points) to 26 s (bands at 76 k-points) on 4 vCPUs (Intel Xeon), summing to 50 s.", "r²SCAN+SOC single point with band energies (9 atoms, 4×4×4 k-mesh, bands at 9 k-points): 24 s on 4 vCPUs (Intel Xeon).", "Together these used 9.2 vCPU-minutes."]}}